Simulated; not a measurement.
{"material": "amorphous Hf₈₃La₁₇ oxynitride with 31% N", "family": "amorphous high-κ oxides", "design": {"base": "Hf", "second": "La", "second_percent": 17, "third": null, "third_percent": 0, "fourth": null, "fourth_percent": 0, "nitrogen": 31}, "nominal_atomic_percent": {"Hf": 31.23, "La": 6.4, "N": 19.34, "O": 43.04}, "method": "One cell of this glass, which learned potentials quenched from the melt and DFT then relaxed. One cell's values scatter about the glass's. Springs kept the hot anions from pairing. So fast a quench leaves more disorder than a real glass has, and the composition may really crystallise or unmix. VASP then calculated the cells in r²SCAN+rVV10 at one k-point, without spin. A cell counts as relaxed if no force is over 0.15 eV/Å. A learned potential proposes how the ions follow a strain or a field, and directions in which it slides are pinned. That can leave one cell's modulus a fifth too high. The moduli are Voigt's averages, an upper bound. Neighbours are counted within 1.32 times the cation's usual distance to its three nearest anions, and their means are over the cations. The mean bond length averages each kind of bond's median. The formation energy is from the elements' crystals and molecules, whose runs had their own cutoff and k-meshes, with no correction. The electrons' responses are plain r²SCAN's. The spectrum is of independent electrons on a finer mesh, with the empty bands raised by HSE06's shift. Tauc's line is fitted where α is 30,000 to 200,000 per cm, and no gap is given where it ends well below the cells' lowest transitions. The index is at 633 nm, from ε∞ in a finite field, with that spectrum's dispersion.", "check_against_measurements": {"summary": "Against measurements on dense films and bulk glasses of oxides and oxynitrides, this method's mean error, and its root-mean-square error in a change, were: density 1% low and 5% (45 cases); Young's modulus 18% low and 21% (29 cases); index 1% high and 3% (34 cases); dielectric constant κ 3% low and 37% (76 cases); Tauc gap 13% low and 23% (31 cases, and 1 with no value). Over amorphous materials of all sorts, they were 1% high and 2% for 50 bond lengths, and 1% high and 13% for 53 coordination numbers. No formation energy or thermal conductivity was compared.", "properties": {"density": {"bar": "met", "least_change_taken_as_resolved": "12%"}, "Young's modulus": {"bar": "missed, with an error in a change of 21% (23% among films), against a bar of 11% and 64% for predicting no change", "least_change_taken_as_resolved": "26%"}, "refractive index": {"bar": "missed, with an error in a change of 4.1% among films, against a bar of 3.5% and 19% for predicting no change", "least_change_taken_as_resolved": "7%"}, "dielectric constant κ": {"bar": "missed, with an error in a change of 37% (45% among films), against a bar of 15% and 90% for predicting no change", "least_change_taken_as_resolved": "57%"}, "Tauc gap": {"bar": "missed, with an error in a change of 23%, against a bar of 9% and 39% for predicting no change", "least_change_taken_as_resolved": "26%"}, "mean bond length": {"bar": "missed, with an error in a change of 2.7% among films, against a bar of 2% and 22% for predicting no change", "least_change_taken_as_resolved": "4%"}, "mean coordination number": {"bar": "missed, with an error in a change of 13% (15% among films), against a bar of 10% and 69% for predicting no change", "least_change_taken_as_resolved": "17%"}}}, "atoms_in_the_cell": {"Hf": 31, "La": 7, "N": 19, "O": 44}, "density_g_per_cm3": 8.816, "youngs_modulus_gpa": 128.585, "mean_coordination": 6.053, "mean_bond_length_angstrom": 2.205, "formation_energy_ev_per_atom": -3.103, "static_dielectric_constant": 21.842, "refractive_index": 2.259, "tauc_gap_ev": 3.908, "bulk_modulus_gpa": 113.95, "shear_modulus_gpa": 49.006, "electronic_dielectric_constant": 4.862, "hse06_gap_between_levels_at_gamma_ev": 3.866, "failures": [], "structure_from_the_learned_potential": {"cubic_cell_side_angstrom": 11.222, "positions_angstrom": {"Hf": [[1.108, 8.753, 5.249], [6.116, 2.426, 2.046], [3.291, 7.284, 3.288], [3.036, 6.341, 6.288], [2.96, 6.05, 9.644], [3.064, 9.043, 10.366], [9.04, 1.332, 1.121], [3.994, 4.316, 3.856], [10.632, 1.524, 8.706], [1.176, 9.83, 2.312], [7.372, 0.555, 7.271], [7.348, 3.313, 4.656], [6.955, 0.12, 4.098], [5.107, 9.695, 2.204], [0.884, 1.983, 1.91], [0.192, 4.078, 10.81], [1.638, 3.283, 7.408], [6.653, 6.371, 3.852], [2.126, 0.089, 7.745], [10.455, 7.319, 3.334], [5.215, 8.979, 6.092], [4.628, 2.237, 7.046], [5.507, 6.507, 0.7], [8.554, 8.808, 6.225], [0.05, 8.169, 8.156], [0.398, 7.438, 0.029], [6.357, 5.858, 6.973], [3.155, 4.178, 0.895], [10.723, 10.348, 10.934], [0.908, 4.253, 4.105], [8.319, 8.814, 1.509]], "La": [[3.289, 0.83, 4.115], [3.489, 0.91, 11.0], [6.333, 3.582, 9.779], [8.761, 4.719, 1.614], [8.406, 7.017, 9.588], [10.322, 0.963, 5.322], [9.554, 4.522, 7.011]], "N": [[1.253, 7.878, 3.268], [0.067, 3.485, 8.882], [2.439, 5.614, 4.45], [9.035, 1.624, 7.545], [10.43, 8.558, 1.662], [5.409, 7.653, 2.523], [1.442, 9.397, 0.325], [1.732, 7.679, 9.466], [4.018, 5.562, 2.109], [0.761, 1.452, 7.044], [10.369, 8.493, 10.1], [6.694, 4.435, 2.914], [10.27, 8.256, 5.125], [7.872, 1.653, 3.02], [10.398, 2.977, 1.091], [7.54, 5.209, 5.477], [2.429, 3.37, 2.741], [1.731, 5.456, 11.162], [8.254, 10.761, 5.499]], "O": [[1.138, 10.6, 4.31], [10.724, 5.315, 3.197], [3.376, 10.555, 9.171], [5.134, 2.608, 3.933], [10.225, 5.76, 11.164], [3.221, 9.382, 2.746], [2.3, 0.498, 1.901], [4.929, 5.85, 5.019], [1.773, 2.688, 0.122], [9.649, 9.4, 7.707], [4.679, 7.226, 7.267], [3.126, 2.128, 8.451], [5.162, 10.322, 4.485], [8.718, 10.537, 0.595], [7.064, 5.383, 0.042], [3.688, 0.366, 6.442], [7.2, 9.865, 2.75], [1.303, 7.219, 6.64], [4.28, 7.431, 10.57], [7.557, 7.435, 7.502], [4.462, 10.018, 0.353], [0.679, 11.181, 9.422], [5.962, 1.513, 8.455], [7.598, 5.004, 8.438], [4.457, 4.953, 10.583], [4.676, 2.724, 0.585], [7.503, 2.53, 0.479], [3.319, 8.213, 5.211], [9.795, 0.993, 10.454], [5.285, 0.574, 2.335], [5.323, 4.095, 7.462], [8.372, 7.013, 2.82], [10.219, 6.511, 8.087], [7.072, 7.975, 0.246], [6.459, 1.668, 5.812], [0.402, 2.241, 3.838], [1.179, 9.717, 7.061], [0.498, 4.245, 6.046], [2.671, 5.107, 7.902], [3.168, 3.098, 5.762], [6.678, 8.029, 5.188], [10.95, 0.214, 1.653], [6.376, 9.954, 7.314], [9.218, 3.074, 5.082]]}}, "structure_relaxed_by_dft": {"cubic_cell_side_angstrom": 11.208, "positions_angstrom": {"Hf": [[1.106, 8.751, 5.26], [6.139, 2.412, 2.035], [3.257, 7.262, 3.267], [3.024, 6.331, 6.263], [2.955, 6.052, 9.589], [3.042, 9.029, 10.344], [9.037, 1.317, 1.114], [4.032, 4.307, 3.809], [10.617, 1.505, 8.677], [1.153, 9.805, 2.316], [7.402, 0.569, 7.301], [7.308, 3.344, 4.685], [6.943, 0.134, 4.134], [5.09, 9.674, 2.249], [0.912, 1.971, 1.88], [0.204, 4.055, 10.783], [1.651, 3.264, 7.38], [6.633, 6.416, 3.875], [2.136, 0.088, 7.785], [10.408, 7.329, 3.361], [5.129, 9.036, 6.109], [4.643, 2.194, 7.049], [5.497, 6.518, 0.672], [8.504, 8.819, 6.261], [0.037, 8.185, 8.146], [0.394, 7.394, 0.031], [6.329, 5.869, 6.98], [3.168, 4.183, 0.849], [10.692, 10.315, 10.919], [0.906, 4.24, 4.075], [8.289, 8.814, 1.521]], "La": [[3.21, 0.87, 4.161], [3.638, 0.853, 11.148], [6.329, 3.583, 9.775], [8.757, 4.708, 1.641], [8.387, 6.997, 9.598], [10.317, 0.995, 5.284], [9.551, 4.508, 7.004]], "N": [[1.217, 7.861, 3.313], [0.071, 3.461, 8.851], [2.453, 5.573, 4.429], [9.043, 1.717, 7.475], [10.403, 8.564, 1.672], [5.408, 7.634, 2.534], [1.431, 9.347, 0.338], [1.706, 7.673, 9.436], [4.013, 5.572, 2.076], [0.767, 1.424, 7.028], [10.341, 8.452, 10.093], [6.637, 4.447, 2.952], [10.23, 8.285, 5.152], [7.868, 1.623, 2.998], [10.405, 2.97, 1.098], [7.534, 5.231, 5.494], [2.466, 3.343, 2.709], [1.729, 5.447, 11.114], [8.263, 10.79, 5.51]], "O": [[1.152, 10.594, 4.32], [10.717, 5.332, 3.183], [3.383, 10.605, 9.239], [5.153, 2.553, 3.912], [10.203, 5.721, 11.145], [3.192, 9.327, 2.728], [2.294, 0.463, 1.913], [4.911, 5.842, 5.034], [1.801, 2.674, 0.113], [9.592, 9.445, 7.743], [4.643, 7.256, 7.268], [3.116, 2.106, 8.398], [5.127, 10.337, 4.433], [8.695, 10.522, 0.591], [7.067, 5.395, 0.052], [3.728, 0.248, 6.467], [7.192, 9.868, 2.78], [1.297, 7.206, 6.628], [4.251, 7.42, 10.544], [7.524, 7.44, 7.525], [4.45, 9.918, 0.382], [0.663, 11.122, 9.405], [5.987, 1.515, 8.477], [7.58, 5.004, 8.435], [4.457, 4.966, 10.519], [4.741, 2.792, 0.558], [7.532, 2.555, 0.476], [3.298, 8.196, 5.188], [9.759, 0.978, 10.417], [5.236, 0.588, 2.174], [5.328, 4.063, 7.413], [8.348, 7.006, 2.819], [10.193, 6.523, 8.034], [7.044, 7.989, 0.243], [6.46, 1.648, 5.827], [0.497, 2.206, 3.834], [1.196, 9.701, 7.072], [0.507, 4.217, 6.015], [2.678, 5.072, 7.861], [3.193, 3.002, 5.728], [6.609, 8.053, 5.217], [10.938, 0.209, 1.642], [6.399, 9.947, 7.277], [9.214, 3.133, 4.962]]}}, "run_times": ["melt and quench on the learned potential PET-MAD-S 1.6 (with VASP's single points, to correct its pressure), 6 runs (101 atoms): 7,270 to 12,261 s each on 4 vCPUs (AMD EPYC).", "r²SCAN+rVV10 relaxation in VASP, 6 runs (101 atoms): 963 to 2,124 s each on 16 vCPUs (AMD EPYC).", "r²SCAN response to a field in VASP, 4 runs (101 atoms): 2,807 to 7,170 s each on 16 vCPUs (AMD EPYC).", "r²SCAN+rVV10 force constants in VASP, 4 runs (101 atoms): 1,090 to 1,402 s each on 16 vCPUs (AMD EPYC).", "r²SCAN+rVV10 elastic constants in VASP, 6 runs (101 atoms): 1,760 to 4,126 s each on 16 vCPUs (AMD EPYC, Intel Xeon).", "HSE06 levels in VASP, 4 runs (101 atoms): 339 to 623 s each on 16 vCPUs (AMD EPYC, Intel Xeon).", "r²SCAN optical spectrum in VASP, 4 runs (101 atoms): 1,277 to 1,384 s each on 16 vCPUs (AMD EPYC)."]}